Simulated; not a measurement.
{"material": "YC₂ on AlGaN₂(0001)", "family": "contacts to nitride semiconductors", "design": {"semiconductor": "AlGaN2", "face": "(0001)", "contact": "YC2"}, "name": "YC₂ on AlGaN₂(0001)", "semiconductor": "AlGaN2", "semiconductor_face": "(0001)", "contact": "YC2", "contact_structure": "relaxed from COD 1532420", "contact_space_group": "I4/mmm", "spin": "none, so any magnetic order is left out", "terminating_element": null, "segregated_element": null, "method": "Periodic cells of alternating semiconductor and contact, each with two interfaces and its own orientation of the contact, which takes the strain. The learned potential PET-MAD chose each cell's endings and arrangement. Our DFT code then relaxed all but the semiconductor's middle in r²SCAN (PAW, 480 eV). A barrier joins r²SCAN's Fermi level to the bulk's HSE06 band edges through the electrostatic potential in that middle, with spin–orbit coupling in the valence edge. It is the named face's, and the interface energy is the mean of that face's and the opposite one's. The interface energy is against the bulk semiconductor and the strained contact, whose strain energy is the learned potential's, at the chemical potentials given, which are in the middle of any range that is left free, and against the pure element for any added atoms. That with no reservoir has each cell at the potentials that favour it least, of those that the two crystals allow with the difference between the two mixed elements held as given. A relaxation has settled once its forces are under 0.12 eV/Å and the next step promises under 0.03 eV, or once they are under 0.35 eV/Å and two steps have gained under 0.03 eV.", "check_against_measurements": {"summary": "This method failed its comparison with measurements on such contacts. Against published electron barriers of 13 contacts on GaN and AlN, it was 1.16 eV off (root mean square), though studies of n-type and p-type layers differ by more than that among themselves. Within one study, the difference between two contacts was 1.00 eV off, which is worse than the 0.42 eV of predicting none. AlGaN₂, BN, most compounds and interface energies are unchecked. That comparison came before the search was made to favour stoichiometric faces, and a rerun of most of its cases was still worse than predicting none. The calculated gaps of GaN and AlN are 3.15 and 5.61 eV, against a measured 3.43 (Liu et al., MRS Proceedings) and 6.02 (Physical Review B 82, 075208, 2010). So these values are this method's, and aren't known to be a real contact's.", "properties": {}}, "notes": ["across this face the ordered alloy is a stack of pure planes, and each face is tried with only three of its four endings, so which parent compound's layer the contact meets, and a surplus of up to a plane, needn't be a preference", "on this polar face the barrier is rough, as the potential's slope in the semiconductor's middle is followed in a straight line to the face", "every interface is clean and at 0 K; the search lets the outer 3 to 4 Å of each crystal mix, which for a reactive metal can take up most or all of the contact, as that may be only 11 Å thick", "the search is short and can miss the lowest arrangement, and the barriers have no image lowering or band bending", "the k-mesh is shifted to leave out the zone's centre, so states at a band's very edge aren't sampled; a negative barrier means that the Fermi level lies in the band, and its size is rough", "VASP supplied the band edges' small steps from the k-mesh to the true extrema, and the spin–orbit shift", "the two mixed elements' chemical potentials differ as the energies of formation of AlN and GaN do, or as nearly as the contact allows", "in choosing the cells, any more or less N than a stoichiometric face has was priced at whichever end of the semiconductor's range of chemical potentials favours it least", "AlGaN₂ is an ordered crystal, which stands for the alloy with equal parts", "the search could add or remove outer atoms, so the element that meets the contact needn't be the one that usually ends this face"], "caution": "Some of these results are doubtful; see the notes after them.", "electron_barrier_eV": 1.06, "hole_barrier_eV": 3.12, "hse06_band_gap_eV": 4.18, "interface_energy_J_per_m2": 0.73, "interface_energy_with_no_reservoir_J_per_m2": 1.32, "values_are": "means over the cells", "cells_without_a_result": 0, "barrier_standard_error_eV": 0.56, "barrier_standard_error_is": "from these cells' scatter", "chemical_potentials_against_the_elements_eV": {"Al": -2.6, "Ga": -0.65, "N": -0.65, "Y": -0.67, "C": -0.34}, "cells": [{"contact_face": "(211)", "contact_strains_percent": [3.2, -5.3], "area_angstrom2": 51.4, "formula": "C28Al24Ga29N54Y18", "electron_barrier_eV": 2.0, "hole_barrier_eV": 2.18, "interface_energy_J_per_m2": 0.77, "rough_electron_barrier_at_the_opposite_face_eV": 0.87, "k_mesh": [4, 4, 1], "largest_force_eV_per_angstrom": 0.292, "relaxation_settled": true, "thickest_mixed_layer_angstrom": 0.0, "contact_atoms": 46, "contact_atoms_over_3.6_angstrom_from_the_semiconductors": 31, "structure_from_the_learned_potential": {"lattice_angstrom": [[-3.145, -5.448, 0.0], [6.291, -5.448, 0.0], [-0.538, 2.845, 36.296]], "species": ["Y", "Y", "C", "C", "Y", "Y", "C", "C", "C", "C", "C", "C", "Y", "Y", "Y", "Y", "N", "N", "N", "N", "N", "N", "Ga", "Ga", "Ga", "Ga", "Ga", "Ga", "N", "N", "N", "N", "N", "N", "Al", "Al", "Al", "Al", "Al", "Al", "N", "N", "N", "N", "N", "N", "Ga", "Ga", "Ga", "Ga", "Ga", "Ga", "N", "N", "N", "N", "N", "N", "Al", "Al", "Al", "Al", "Al", "Al", "N", "N", "N", "N", "N", "N", "Ga", "Ga", "Ga", "Ga", "Ga", "Ga", "N", "N", "N", "N", "N", "N", "Al", "Al", "Al", "Al", "Al", "Al", "N", "N", "N", "N", "N", "N", "Ga", "Ga", "Ga", "Ga", "Ga", "Ga", "Al", "N", "N", "N", "N", "N", "N", "Al", "Al", "Al", "Al", "Al", "Ga", "N", "N", "N", "Ga", "N", "N", "Ga", "Ga", "N", "Ga", "Y", "Y", "C", "C", "C", "C", "C", "Y", "Y", "C", "C", "C", "Y", "Y", "C", "C", "C", "C", "Y", "Y", "C", "C", "C", "C", "Y", "Y", "C", "C", "C", "C"], "cartesian_positions_angstrom": [[1.469, -3.63, -16.341], [4.68, -6.364, -16.174], [-1.645, -3.382, -15.673], [1.405, -6.087, -15.536], [1.822, -8.582, -15.037], [-1.295, -5.826, -15.019], [-1.686, -3.187, -14.376], [2.742, -2.927, -14.29], [1.175, -6.188, -14.23], [5.994, -5.523, -14.191], [1.547, -2.666, -13.83], [4.75, -5.329, -13.717], [2.683, -4.946, -12.818], [-0.292, -1.94, -12.594], [3.321, -9.431, -12.354], [0.126, -7.137, -12.165], [4.677, -8.217, -10.673], [1.582, -2.687, -10.673], [1.588, -8.18, -10.606], [0.037, -5.488, -10.586], [3.124, -5.428, -10.562], [6.277, -5.448, -10.578], [0.017, -3.666, -9.943], [4.677, -6.357, -9.914], [-1.592, -6.326, -9.848], [3.14, -3.645, -9.843], [1.626, -6.34, -9.802], [3.116, -9.055, -9.71], [0.002, -3.631, -7.966], [4.715, -6.365, -7.944], [3.147, -3.628, -7.91], [-1.575, -6.352, -7.915], [1.579, -6.362, -7.884], [3.141, -9.078, -7.839], [1.565, -2.726, -7.327], [-0.003, -5.438, -7.322], [-1.549, -2.718, -7.31], [3.156, -5.451, -7.308], [6.283, -5.47, -7.302], [1.555, -8.164, -7.272], [1.567, -8.17, -5.414], [-0.003, -5.442, -5.445], [-1.568, -2.722, -5.438], [3.148, -5.447, -5.436], [1.569, -2.725, -5.449], [-0.004, -0.005, -5.434], [3.138, -3.632, -4.748], [-1.571, -6.357, -4.755], [3.148, -9.081, -4.752], [1.57, -6.348, -4.751], [0.001, -3.631, -4.751], [4.717, -6.357, -4.747], [3.145, -3.632, -2.798], [-1.573, -6.356, -2.798], [3.145, -9.08, -2.798], [1.573, -6.356, -2.798], [0.0, -3.632, -2.798], [4.718, -6.356, -2.798], [1.573, -8.172, -2.226], [0.0, -5.448, -2.226], [-1.573, -2.724, -2.226], [3.145, -5.448, -2.226], [1.573, -2.724, -2.226], [0.0, 0.0, -2.226], [1.573, -8.172, -0.334], [0.0, -5.448, -0.334], [-1.573, -2.724, -0.334], [3.145, -5.448, -0.334], [1.573, -2.724, -0.334], [0.0, 0.0, -0.334], [3.145, -3.632, 0.334], [-1.573, -6.356, 0.334], [3.145, -9.08, 0.334], [1.573, -6.356, 0.334], [0.0, -3.632, 0.334], [4.718, -6.356, 0.334], [3.145, -3.632, 2.3], [-1.573, -6.356, 2.3], [3.145, -9.08, 2.3], [1.573, -6.356, 2.3], [0.0, -3.632, 2.3], [4.718, -6.356, 2.3], [1.573, -8.172, 2.872], [0.0, -5.448, 2.872], [-1.573, -2.724, 2.872], [3.145, -5.448, 2.872], [1.573, -2.724, 2.872], [0.0, 0.0, 2.872], [1.57, -8.174, 4.924], [-0.027, -5.433, 4.772], [-1.554, -2.71, 4.768], [3.154, -5.451, 4.774], [1.558, -2.721, 4.801], [0.006, -0.024, 4.762], [3.089, -3.66, 5.348], [-1.577, -6.352, 5.455], [3.227, -9.13, 5.366], [1.552, -6.274, 5.374], [-0.013, -3.631, 5.449], [4.731, -6.353, 5.434], [1.6, -8.17, 7.305], [4.722, -6.348, 7.377], [1.56, -6.344, 7.365], [-1.587, -6.347, 7.433], [-0.001, -3.654, 7.432], [3.172, -9.088, 7.353], [3.161, -3.64, 7.586], [-1.583, -2.701, 7.957], [1.514, -2.691, 7.984], [-0.03, 0.025, 8.022], [0.001, -5.48, 8.02], [3.142, -5.569, 8.018], [3.362, -3.601, 9.797], [4.702, -8.099, 9.788], [6.263, -5.339, 9.886], [3.108, -5.47, 9.88], [3.29, -9.038, 10.64], [1.606, -2.72, 9.911], [0.014, -5.523, 9.934], [-0.099, -3.646, 10.379], [-1.659, -6.294, 10.538], [1.541, -8.211, 10.835], [1.602, -6.219, 10.906], [4.712, -6.352, 11.29], [1.928, -3.364, 12.342], [0.896, -1.035, 12.48], [-0.443, -3.47, 12.431], [-1.744, -3.255, 12.642], [2.053, -5.785, 12.859], [0.122, -0.321, 13.295], [2.326, -8.232, 13.443], [-0.254, -5.674, 13.635], [0.111, -8.18, 14.303], [5.577, -5.316, 14.218], [2.024, -2.614, 14.7], [-0.393, -2.382, 14.786], [3.007, -5.197, 14.998], [3.652, -7.659, 15.663], [0.657, -4.894, 15.81], [2.446, -7.534, 16.091], [-0.611, -4.743, 16.016], [3.281, -10.053, 16.616], [0.114, -7.319, 16.808], [4.037, -4.414, 17.272], [0.878, -1.622, 17.323], [2.9, -4.193, 17.816], [-0.345, -1.493, 17.679], [3.59, -6.756, 18.348], [0.474, -3.997, 18.367], [1.273, -6.589, 18.932], [-1.88, -3.88, 18.865], [0.008, -6.515, 19.266], [3.156, -9.261, 19.221]]}, "structure_relaxed_in_r2scan": {"lattice_angstrom": [[-3.145, -5.448, 0.0], [6.291, -5.448, 0.0], [-0.712, 2.523, 36.35]], "species": ["Y", "Y", "C", "C", "Y", "Y", "C", "C", "C", "C", "C", "C", "Y", "Y", "Y", "Y", "N", "N", "N", "N", "N", "N", "Ga", "Ga", "Ga", "Ga", "Ga", "Ga", "N", "N", "N", "N", "N", "N", "Al", "Al", "Al", "Al", "Al", "Al", "N", "N", "N", "N", "N", "N", "Ga", "Ga", "Ga", "Ga", "Ga", "Ga", "N", "N", "N", "N", "N", "N", "Al", "Al", "Al", "Al", "Al", "Al", "N", "N", "N", "N", "N", "N", "Ga", "Ga", "Ga", "Ga", "Ga", "Ga", "N", "N", "N", "N", "N", "N", "Al", "Al", "Al", "Al", "Al", "Al", "N", "N", "N", "N", "N", "N", "Ga", "Ga", "Ga", "Ga", "Ga", "Ga", "Al", "N", "N", "N", "N", "N", "N", "Al", "Al", "Al", "Al", "Al", "Ga", "N", "N", "N", "Ga", "N", "N", "Ga", "Ga", "N", "Ga", "Y", "Y", "C", "C", "C", "C", "C", "Y", "Y", "C", "C", "C", "Y", "Y", "C", "C", "C", "C", "Y", "Y", "C", "C", "C", "C", "Y", "Y", "C", "C", "C", "C"], "cartesian_positions_angstrom": [[1.434, -3.538, -16.314], [4.653, -6.339, -16.176], [-1.663, -3.332, -15.696], [1.418, -6.01, -15.53], [1.842, -8.55, -15.012], [-1.291, -5.73, -15.01], [-1.74, -3.15, -14.384], [2.78, -2.94, -14.292], [1.129, -6.131, -14.244], [5.986, -5.527, -14.222], [1.581, -2.623, -13.867], [4.764, -5.304, -13.731], [2.697, -4.97, -12.843], [-0.337, -1.991, -12.687], [3.313, -9.446, -12.367], [0.113, -7.123, -12.19], [4.693, -8.21, -10.643], [1.59, -2.689, -10.648], [1.586, -8.174, -10.564], [0.031, -5.495, -10.536], [3.118, -5.429, -10.557], [6.275, -5.432, -10.538], [0.022, -3.663, -9.954], [4.681, -6.354, -9.931], [-1.6, -6.332, -9.854], [3.144, -3.645, -9.85], [1.622, -6.348, -9.801], [3.123, -9.049, -9.72], [0.002, -3.63, -7.947], [4.712, -6.363, -7.927], [3.146, -3.629, -7.892], [-1.577, -6.356, -7.895], [1.579, -6.36, -7.862], [3.144, -9.076, -7.832], [1.565, -2.727, -7.331], [-0.003, -5.438, -7.332], [-1.549, -2.716, -7.318], [3.156, -5.451, -7.312], [6.282, -5.469, -7.313], [1.558, -8.165, -7.282], [1.57, -8.172, -5.406], [-0.001, -5.444, -5.435], [-1.566, -2.724, -5.428], [3.15, -5.448, -5.423], [1.571, -2.726, -5.435], [-0.002, -0.005, -5.425], [3.141, -3.634, -4.752], [-1.57, -6.358, -4.76], [3.15, -9.082, -4.757], [1.571, -6.351, -4.756], [0.002, -3.633, -4.755], [4.719, -6.358, -4.752], [3.145, -3.632, -2.798], [-1.573, -6.356, -2.798], [3.145, -9.08, -2.798], [1.573, -6.356, -2.798], [0.0, -3.632, -2.798], [4.718, -6.356, -2.798], [1.573, -8.172, -2.226], [0.0, -5.448, -2.226], [-1.573, -2.724, -2.226], [3.145, -5.448, -2.226], [1.573, -2.724, -2.226], [0.0, 0.0, -2.226], [1.573, -8.172, -0.334], [0.0, -5.448, -0.334], [-1.573, -2.724, -0.334], [3.145, -5.448, -0.334], [1.573, -2.724, -0.334], [0.0, 0.0, -0.334], [3.145, -3.632, 0.334], [-1.573, -6.356, 0.334], [3.145, -9.08, 0.334], [1.573, -6.356, 0.334], [0.0, -3.632, 0.334], [4.718, -6.356, 0.334], [3.145, -3.632, 2.3], [-1.573, -6.356, 2.3], [3.145, -9.08, 2.3], [1.573, -6.356, 2.3], [0.0, -3.632, 2.3], [4.718, -6.356, 2.3], [1.573, -8.172, 2.872], [0.0, -5.448, 2.872], [-1.573, -2.724, 2.872], [3.145, -5.448, 2.872], [1.573, -2.724, 2.872], [0.0, 0.0, 2.872], [1.576, -8.168, 4.76], [-0.012, -5.45, 4.766], [-1.56, -2.725, 4.763], [3.148, -5.438, 4.752], [1.573, -2.73, 4.77], [0.009, -0.006, 4.757], [3.15, -3.629, 5.439], [-1.578, -6.368, 5.453], [3.154, -9.085, 5.412], [1.576, -6.342, 5.414], [0.006, -3.64, 5.449], [4.717, -6.348, 5.418], [1.612, -8.128, 7.895], [4.712, -6.339, 7.354], [1.578, -6.325, 7.357], [-1.59, -6.384, 7.431], [0.008, -3.652, 7.428], [3.16, -9.081, 7.356], [3.168, -3.615, 7.408], [-1.578, -2.69, 7.935], [1.592, -2.758, 8.024], [-0.03, 0.007, 7.986], [-0.002, -5.492, 7.984], [3.155, -5.445, 8.0], [3.464, -3.634, 10.496], [4.72, -8.12, 9.789], [6.243, -5.408, 9.864], [3.128, -5.42, 9.857], [3.201, -9.052, 10.449], [1.591, -2.816, 9.979], [-0.047, -5.553, 9.911], [-0.134, -3.701, 10.338], [-1.699, -6.39, 10.518], [1.707, -8.016, 9.77], [1.6, -6.294, 10.708], [4.633, -6.367, 11.267], [1.668, -3.605, 12.475], [0.798, -1.176, 12.454], [-0.7, -3.65, 12.501], [-1.944, -3.34, 12.706], [1.847, -6.069, 12.807], [0.032, -0.554, 13.342], [2.1, -8.46, 13.476], [-0.42, -5.948, 13.679], [-0.081, -8.43, 14.425], [5.51, -5.555, 14.282], [1.823, -2.848, 14.791], [-0.579, -2.593, 14.916], [2.81, -5.456, 15.04], [3.465, -7.867, 15.69], [0.48, -5.13, 15.848], [2.257, -7.767, 16.125], [-0.788, -4.997, 16.079], [3.11, -10.247, 16.679], [-0.045, -7.548, 16.834], [3.858, -4.662, 17.332], [0.713, -1.877, 17.406], [2.701, -4.454, 17.829], [-0.516, -1.725, 17.704], [3.42, -7.003, 18.411], [0.306, -4.241, 18.432], [1.078, -6.842, 18.992], [-2.049, -4.105, 18.93], [-0.18, -6.733, 19.312], [2.988, -9.479, 19.288]]}}, {"contact_face": "(211)", "contact_strains_percent": [3.2, -5.3], "area_angstrom2": 51.4, "formula": "C27Al24Ga28N55Y17", "electron_barrier_eV": -0.55, "hole_barrier_eV": 4.73, "interface_energy_J_per_m2": 0.81, "rough_electron_barrier_at_the_opposite_face_eV": 2.82, "k_mesh": [4, 4, 1], "largest_force_eV_per_angstrom": 0.12, "relaxation_settled": true, "thickest_mixed_layer_angstrom": 1.1, "contact_atoms": 44, "contact_atoms_over_3.6_angstrom_from_the_semiconductors": 24, "structure_from_the_learned_potential": {"lattice_angstrom": [[-3.145, -5.448, 0.0], [6.291, -5.448, 0.0], [-0.124, 1.906, 36.423]], "species": ["Y", "Y", "C", "C", "C", "Y", "Y", "C", "C", "C", "C", "C", "N", "Y", "Y", "Y", "N", "N", "N", "N", "N", "N", "Ga", "Ga", "Ga", "Ga", "Ga", "Ga", "N", "N", "N", "N", "N", "N", "Al", "Al", "Al", "Al", "Al", "Al", "N", "N", "N", "N", "N", "N", "Ga", "Ga", "Ga", "Ga", "Ga", "Ga", "N", "N", "N", "N", "N", "N", "Al", "Al", "Al", "Al", "Al", "Al", "N", "N", "N", "N", "N", "N", "Ga", "Ga", "Ga", "Ga", "Ga", "Ga", "N", "N", "N", "N", "N", "N", "Al", "Al", "Al", "Al", "Al", "Al", "N", "N", "N", "N", "N", "N", "Ga", "Ga", "Ga", "Ga", "Ga", "Ga", "Al", "Al", "N", "N", "N", "N", "N", "N", "Al", "Al", "Al", "Al", "N", "N", "N", "N", "Ga", "Ga", "Ga", "Ga", "N", "N", "Y", "Y", "C", "C", "C", "Y", "Y", "C", "C", "C", "C", "Y", "Y", "C", "C", "C", "C", "Y", "Y", "C", "C", "C", "C", "Y", "Y", "C", "C", "C", "C"], "cartesian_positions_angstrom": [[-1.004, -2.625, -16.383], [2.064, -5.287, -16.395], [1.878, -2.757, -15.968], [4.452, -5.569, -15.86], [5.657, -5.768, -15.481], [-1.374, -5.84, -15.062], [1.703, -8.759, -14.818], [1.581, -2.993, -14.746], [0.947, -6.236, -14.24], [4.124, -8.9, -14.233], [2.086, -6.433, -13.684], [-1.025, -3.671, -13.738], [3.634, -3.996, -13.126], [1.207, -4.186, -12.604], [4.295, -6.005, -12.388], [0.33, -7.486, -12.028], [1.634, -2.761, -10.723], [0.064, -5.448, -10.7], [6.174, -5.471, -10.625], [4.702, -8.097, -10.554], [3.166, -5.496, -10.476], [1.536, -8.138, -10.364], [3.162, -9.092, -9.991], [-1.646, -6.307, -10.024], [-0.058, -3.598, -9.938], [3.153, -3.716, -9.765], [1.608, -6.317, -9.741], [4.757, -6.397, -9.682], [-1.572, -6.356, -8.0], [0.007, -3.632, -7.956], [3.154, -9.09, -7.922], [3.131, -3.644, -7.852], [1.573, -6.341, -7.832], [4.717, -6.354, -7.788], [1.593, -8.187, -7.33], [4.71, -8.198, -7.322], [-3.123, -5.433, -7.326], [1.559, -2.708, -7.346], [-0.019, -5.442, -7.342], [3.141, -5.446, -7.248], [1.574, -8.175, -5.431], [-0.011, -5.445, -5.445], [-1.57, -2.734, -5.427], [3.142, -5.446, -5.383], [1.565, -2.715, -5.447], [0.01, 0.0, -5.43], [3.141, -3.62, -4.761], [-1.574, -6.354, -4.76], [3.146, -9.081, -4.762], [1.561, -6.359, -4.763], [0.001, -3.633, -4.764], [4.728, -6.361, -4.764], [3.145, -3.632, -2.798], [-1.573, -6.356, -2.798], [3.145, -9.08, -2.798], [1.573, -6.356, -2.798], [0.0, -3.632, -2.798], [4.718, -6.356, -2.798], [1.573, -8.172, -2.226], [0.0, -5.448, -2.226], [-1.573, -2.724, -2.226], [3.145, -5.448, -2.226], [1.573, -2.724, -2.226], [0.0, 0.0, -2.226], [1.573, -8.172, -0.334], [0.0, -5.448, -0.334], [-1.573, -2.724, -0.334], [3.145, -5.448, -0.334], [1.573, -2.724, -0.334], [0.0, 0.0, -0.334], [3.145, -3.632, 0.334], [-1.573, -6.356, 0.334], [3.145, -9.08, 0.334], [1.573, -6.356, 0.334], [0.0, -3.632, 0.334], [4.718, -6.356, 0.334], [3.145, -3.632, 2.3], [-1.573, -6.356, 2.3], [3.145, -9.08, 2.3], [1.573, -6.356, 2.3], [0.0, -3.632, 2.3], [4.718, -6.356, 2.3], [1.573, -8.172, 2.872], [0.0, -5.448, 2.872], [-1.573, -2.724, 2.872], [3.145, -5.448, 2.872], [1.573, -2.724, 2.872], [0.0, 0.0, 2.872], [1.59, -8.169, 4.768], [-0.002, -5.453, 4.767], [-1.586, -2.738, 4.789], [3.144, -5.461, 4.85], [1.564, -2.712, 4.846], [-0.002, 0.021, 4.78], [3.183, -3.611, 5.345], [-1.58, -6.3, 5.405], [3.131, -9.075, 5.472], [1.529, -6.381, 5.409], [-0.033, -3.66, 5.391], [4.765, -6.381, 5.388], [3.143, -5.456, 7.5], [1.572, -2.719, 7.507], [-1.559, -6.341, 7.413], [1.556, -6.366, 7.408], [3.164, -3.621, 7.411], [3.126, -9.082, 7.45], [4.739, -6.36, 7.419], [-0.003, -3.653, 7.412], [4.713, -8.185, 7.949], [-3.12, -5.453, 8.045], [1.561, -8.15, 8.111], [0.011, -5.471, 8.077], [-1.533, -2.719, 9.825], [-0.011, -0.008, 9.913], [0.052, -5.42, 9.918], [1.558, -8.079, 9.959], [4.721, -6.357, 10.398], [0.031, -3.634, 10.433], [3.128, -9.046, 10.416], [1.451, -6.328, 10.911], [3.278, -5.728, 11.306], [1.339, -2.978, 11.525], [-1.592, -6.234, 11.668], [3.594, -3.484, 11.867], [3.106, -9.169, 12.508], [0.627, -6.532, 12.8], [-1.945, -3.864, 12.791], [3.188, -6.655, 13.423], [0.467, -3.986, 13.491], [-0.595, -1.407, 13.93], [2.729, -4.184, 14.214], [0.605, -1.525, 14.36], [3.956, -4.343, 14.552], [-0.056, -7.165, 14.962], [3.144, -9.989, 15.109], [2.275, -7.43, 15.719], [-0.801, -4.67, 15.724], [3.506, -7.577, 16.069], [0.432, -4.805, 16.086], [2.757, -5.044, 16.771], [-0.431, -2.315, 16.736], [5.1, -5.259, 17.394], [1.95, -2.515, 17.308], [6.33, -5.409, 17.753], [3.154, -2.679, 17.719], [2.383, -8.329, 18.336], [-0.725, -5.578, 18.262], [-1.578, -3.046, 18.927], [1.615, -5.793, 19.028], [-0.325, -3.149, 19.289], [2.848, -5.937, 19.376]]}, "structure_relaxed_in_r2scan": {"lattice_angstrom": [[-3.145, -5.448, 0.0], [6.291, -5.448, 0.0], [-0.061, 1.952, 36.343]], "species": ["Y", "Y", "C", "C", "C", "Y", "Y", "C", "C", "C", "C", "C", "N", "Y", "Y", "Y", "N", "N", "N", "N", "N", "N", "Ga", "Ga", "Ga", "Ga", "Ga", "Ga", "N", "N", "N", "N", "N", "N", "Al", "Al", "Al", "Al", "Al", "Al", "N", "N", "N", "N", "N", "N", "Ga", "Ga", "Ga", "Ga", "Ga", "Ga", "N", "N", "N", "N", "N", "N", "Al", "Al", "Al", "Al", "Al", "Al", "N", "N", "N", "N", "N", "N", "Ga", "Ga", "Ga", "Ga", "Ga", "Ga", "N", "N", "N", "N", "N", "N", "Al", "Al", "Al", "Al", "Al", "Al", "N", "N", "N", "N", "N", "N", "Ga", "Ga", "Ga", "Ga", "Ga", "Ga", "Al", "Al", "N", "N", "N", "N", "N", "N", "Al", "Al", "Al", "Al", "N", "N", "N", "N", "Ga", "Ga", "Ga", "Ga", "N", "N", "Y", "Y", "C", "C", "C", "Y", "Y", "C", "C", "C", "C", "Y", "Y", "C", "C", "C", "C", "Y", "Y", "C", "C", "C", "C", "Y", "Y", "C", "C", "C", "C"], "cartesian_positions_angstrom": [[-1.048, -2.619, -16.376], [1.986, -5.217, -16.348], [1.824, -2.717, -16.012], [4.399, -5.552, -15.85], [5.608, -5.747, -15.484], [-1.427, -5.873, -15.066], [1.614, -8.708, -14.853], [1.514, -3.049, -14.8], [0.919, -6.25, -14.244], [4.011, -8.912, -14.196], [2.025, -6.419, -13.612], [-1.12, -3.659, -13.736], [3.597, -3.972, -13.116], [1.183, -4.137, -12.697], [4.259, -5.958, -12.421], [0.334, -7.481, -12.011], [1.635, -2.763, -10.688], [0.064, -5.452, -10.664], [6.178, -5.471, -10.607], [4.706, -8.104, -10.528], [3.181, -5.498, -10.441], [1.542, -8.139, -10.334], [3.167, -9.095, -10.001], [-1.642, -6.308, -10.022], [-0.05, -3.605, -9.95], [3.151, -3.716, -9.762], [1.614, -6.312, -9.738], [4.757, -6.4, -9.688], [-1.572, -6.356, -7.972], [0.008, -3.632, -7.938], [3.151, -9.09, -7.899], [3.129, -3.641, -7.83], [1.572, -6.338, -7.811], [4.718, -6.353, -7.772], [1.592, -8.185, -7.339], [4.712, -8.198, -7.334], [-3.124, -5.433, -7.332], [1.558, -2.709, -7.348], [-0.019, -5.44, -7.346], [3.143, -5.445, -7.254], [1.575, -8.175, -5.418], [-0.01, -5.445, -5.429], [-1.569, -2.734, -5.417], [3.145, -5.446, -5.371], [1.566, -2.716, -5.43], [0.011, -0.001, -5.416], [3.143, -3.621, -4.774], [-1.573, -6.355, -4.771], [3.148, -9.082, -4.776], [1.563, -6.36, -4.776], [0.001, -3.633, -4.776], [4.729, -6.363, -4.778], [3.145, -3.632, -2.798], [-1.573, -6.356, -2.798], [3.145, -9.08, -2.798], [1.573, -6.356, -2.798], [0.0, -3.632, -2.798], [4.718, -6.356, -2.798], [1.573, -8.172, -2.226], [0.0, -5.448, -2.226], [-1.573, -2.724, -2.226], [3.145, -5.448, -2.226], [1.573, -2.724, -2.226], [0.0, 0.0, -2.226], [1.573, -8.172, -0.334], [0.0, -5.448, -0.334], [-1.573, -2.724, -0.334], [3.145, -5.448, -0.334], [1.573, -2.724, -0.334], [0.0, 0.0, -0.334], [3.145, -3.632, 0.334], [-1.573, -6.356, 0.334], [3.145, -9.08, 0.334], [1.573, -6.356, 0.334], [0.0, -3.632, 0.334], [4.718, -6.356, 0.334], [3.145, -3.632, 2.3], [-1.573, -6.356, 2.3], [3.145, -9.08, 2.3], [1.573, -6.356, 2.3], [0.0, -3.632, 2.3], [4.718, -6.356, 2.3], [1.573, -8.172, 2.872], [0.0, -5.448, 2.872], [-1.573, -2.724, 2.872], [3.145, -5.448, 2.872], [1.573, -2.724, 2.872], [0.0, 0.0, 2.872], [1.58, -8.176, 4.772], [-0.002, -5.455, 4.765], [-1.58, -2.729, 4.778], [3.146, -5.449, 4.807], [1.571, -2.719, 4.784], [0.007, 0.008, 4.777], [3.155, -3.61, 5.4], [-1.571, -6.342, 5.436], [3.139, -9.081, 5.466], [1.549, -6.372, 5.417], [-0.008, -3.647, 5.409], [4.747, -6.366, 5.408], [3.135, -5.451, 7.666], [1.552, -2.726, 7.828], [-1.558, -6.362, 7.414], [1.565, -6.362, 7.389], [3.144, -3.621, 7.432], [3.136, -9.081, 7.421], [4.73, -6.347, 7.409], [-0.002, -3.65, 7.371], [4.724, -8.185, 7.958], [-3.109, -5.444, 8.057], [1.574, -8.148, 8.111], [0.014, -5.46, 8.079], [-1.503, -2.712, 9.812], [0.033, 0.011, 9.907], [0.1, -5.393, 9.895], [1.597, -8.062, 9.929], [4.787, -6.358, 10.413], [0.065, -3.61, 10.49], [3.156, -9.02, 10.452], [1.491, -6.31, 10.902], [3.316, -5.681, 11.222], [1.459, -2.939, 11.478], [-1.51, -6.19, 11.688], [3.651, -3.45, 11.89], [3.19, -9.138, 12.471], [0.685, -6.53, 12.755], [-1.837, -3.843, 12.777], [3.291, -6.64, 13.411], [0.488, -3.956, 13.489], [-0.529, -1.411, 13.902], [2.757, -4.189, 14.192], [0.694, -1.516, 14.289], [3.995, -4.329, 14.5], [-0.014, -7.156, 14.941], [3.212, -9.959, 14.922], [2.327, -7.407, 15.67], [-0.776, -4.663, 15.662], [3.561, -7.539, 16.004], [0.461, -4.766, 16.009], [2.771, -4.997, 16.722], [-0.403, -2.302, 16.693], [5.132, -5.211, 17.322], [1.991, -2.476, 17.242], [6.362, -5.353, 17.642], [3.191, -2.643, 17.644], [2.431, -8.262, 18.287], [-0.68, -5.524, 18.214], [-1.567, -3.002, 18.849], [1.65, -5.755, 18.942], [-0.314, -3.069, 19.219], [2.893, -5.873, 19.28]]}}, {"contact_face": "(101)", "contact_strains_percent": [4.4, -6.9], "area_angstrom2": 51.4, "formula": "C32Al24Ga28N54Y20", "electron_barrier_eV": 1.42, "hole_barrier_eV": 2.76, "interface_energy_J_per_m2": 0.34, "rough_electron_barrier_at_the_opposite_face_eV": 1.48, "k_mesh": [4, 4, 1], "largest_force_eV_per_angstrom": 0.114, "relaxation_settled": true, "thickest_mixed_layer_angstrom": 0.0, "contact_atoms": 52, "contact_atoms_over_3.6_angstrom_from_the_semiconductors": 35, "structure_from_the_learned_potential": {"lattice_angstrom": [[-6.291, 0.0, 0.0], [1.573, -8.172, 0.0], [-1.777, 1.069, 37.434]], "species": ["Y", "Y", "Y", "Y", "C", "C", "C", "C", "C", "C", "C", "C", "Y", "Y", "Y", "Y", "N", "N", "N", "N", "N", "N", "Ga", "Ga", "Ga", "Ga", "Ga", "Ga", "N", "N", "N", "N", "N", "N", "Al", "Al", "Al", "Al", "Al", "Al", "N", "N", "N", "N", "N", "N", "Ga", "Ga", "Ga", "Ga", "Ga", "Ga", "N", "N", "N", "N", "N", "N", "Al", "Al", "Al", "Al", "Al", "Al", "N", "N", "N", "N", "N", "N", "Ga", "Ga", "Ga", "Ga", "Ga", "Ga", "N", "N", "N", "N", "N", "N", "Al", "Al", "Al", "Al", "Al", "Al", "N", "N", "N", "N", "N", "N", "Ga", "Ga", "Ga", "Ga", "Ga", "Ga", "Al", "Al", "N", "N", "N", "N", "N", "N", "Al", "Al", "Al", "Al", "Ga", "Ga", "N", "Ga", "Ga", "N", "N", "N", "N", "N", "Y", "Y", "Y", "Y", "C", "C", "C", "C", "C", "C", "C", "C", "Y", "Y", "Y", "Y", "C", "C", "C", "C", "C", "C", "C", "C", "Y", "Y", "Y", "Y", "C", "C", "C", "C", "C", "C", "C", "C"], "cartesian_positions_angstrom": [[-2.791, -1.013, -15.587], [-5.523, -3.088, -15.592], [-4.742, -7.181, -15.56], [-1.986, -5.148, -15.574], [-0.41, -1.33, -14.39], [-3.246, -3.426, -14.382], [0.351, -5.444, -14.323], [-2.45, -7.405, -14.258], [-3.847, -2.479, -13.707], [-0.318, -4.515, -13.704], [-1.075, -0.447, -13.675], [-3.085, -6.518, -13.55], [-1.537, -2.769, -12.719], [-5.021, -0.763, -12.5], [-0.641, -6.944, -12.476], [-4.39, -4.694, -12.36], [-1.622, -8.158, -10.676], [0.045, -5.498, -10.665], [-4.729, -2.717, -10.652], [-6.258, -0.041, -10.57], [-3.178, -5.395, -10.526], [-1.575, -2.73, -10.481], [-1.576, -0.893, -9.903], [0.01, -3.653, -9.891], [-4.701, -6.42, -9.846], [-1.625, -6.315, -9.848], [-3.153, -3.588, -9.814], [-4.7, -0.938, -9.757], [-1.581, -0.896, -7.932], [0.007, -3.643, -7.929], [-1.574, -6.354, -7.917], [-4.718, -6.366, -7.903], [-3.154, -3.623, -7.883], [-4.71, -0.915, -7.86], [-1.568, -2.718, -7.334], [0.004, -5.448, -7.319], [-3.152, -5.445, -7.314], [-0.013, -0.001, -7.307], [-1.559, -8.168, -7.3], [-4.725, -2.74, -7.288], [-3.146, -5.449, -5.436], [-4.723, -2.726, -5.419], [-0.003, -5.448, -5.44], [-1.571, -2.722, -5.447], [-1.572, -8.169, -5.428], [-0.004, -0.0, -5.431], [-4.72, -6.354, -4.754], [-0.006, -3.633, -4.752], [-1.573, -6.353, -4.751], [-3.142, -3.631, -4.756], [-4.72, -0.906, -4.751], [-1.573, -0.91, -4.751], [-4.718, -6.356, -2.798], [0.0, -3.632, -2.798], [-1.573, -6.356, -2.798], [-3.145, -3.632, -2.798], [-4.718, -0.908, -2.798], [-1.573, -0.908, -2.798], [-3.145, -5.448, -2.226], [-4.718, -2.724, -2.226], [0.0, -5.448, -2.226], [-1.573, -2.724, -2.226], [-1.573, -8.172, -2.226], [0.0, 0.0, -2.226], [-3.145, -5.448, -0.334], [-4.718, -2.724, -0.334], [0.0, -5.448, -0.334], [-1.573, -2.724, -0.334], [-1.573, -8.172, -0.334], [0.0, 0.0, -0.334], [-4.718, -6.356, 0.334], [0.0, -3.632, 0.334], [-1.573, -6.356, 0.334], [-3.145, -3.632, 0.334], [-4.718, -0.908, 0.334], [-1.573, -0.908, 0.334], [-4.718, -6.356, 2.3], [0.0, -3.632, 2.3], [-1.573, -6.356, 2.3], [-3.145, -3.632, 2.3], [-4.718, -0.908, 2.3], [-1.573, -0.908, 2.3], [-3.145, -5.448, 2.872], [-4.718, -2.724, 2.872], [0.0, -5.448, 2.872], [-1.573, -2.724, 2.872], [-1.573, -8.172, 2.872], [0.0, 0.0, 2.872], [-3.148, -5.438, 4.783], [-4.712, -2.717, 4.773], [0.002, -5.452, 4.768], [-1.584, -2.724, 4.789], [-1.577, -8.179, 4.77], [0.002, -0.007, 4.766], [-4.717, -6.368, 5.413], [0.008, -3.63, 5.395], [-1.572, -6.364, 5.405], [-3.16, -3.626, 5.439], [-4.721, -0.906, 5.439], [-1.571, -0.898, 5.43], [0.004, -5.438, 7.891], [-3.138, -5.502, 7.912], [0.015, -3.627, 7.341], [-4.726, -0.9, 7.409], [-1.558, -0.904, 7.407], [-3.172, -3.624, 7.508], [-4.71, -6.374, 7.383], [-1.572, -6.372, 7.368], [-1.514, -2.723, 7.903], [-6.277, 0.003, 8.007], [-3.148, -0.011, 7.971], [-4.809, -2.67, 8.035], [-4.774, -6.322, 10.482], [-1.468, -6.364, 10.496], [-1.504, -2.767, 9.796], [-3.161, -3.569, 9.896], [-1.562, -0.98, 10.388], [-4.704, -8.183, 9.934], [-1.536, -8.181, 9.86], [-4.763, -2.681, 9.985], [-3.115, -5.459, 9.866], [0.005, -5.416, 9.727], [-4.62, -0.726, 11.319], [0.002, -3.783, 11.198], [0.199, -7.117, 12.932], [-3.129, -5.205, 12.606], [-1.676, -1.365, 12.423], [-3.537, -7.49, 13.56], [-4.489, -3.303, 13.334], [-0.912, -5.312, 13.784], [-1.546, -1.362, 13.683], [-5.004, -2.438, 14.108], [-4.163, -6.596, 14.324], [-1.586, -4.355, 14.341], [-2.787, -2.645, 15.496], [0.128, -0.734, 15.516], [0.824, -4.74, 15.476], [-2.064, -6.627, 15.693], [0.338, -7.127, 16.699], [-0.409, -3.0, 16.762], [-3.933, -0.863, 16.745], [-3.198, -4.947, 16.847], [-0.234, -6.18, 17.383], [-1.062, -2.085, 17.396], [-4.59, 0.003, 17.463], [-3.846, -4.009, 17.455], [-5.041, -2.304, 18.692], [-4.25, -6.429, 18.673], [-1.47, -4.413, 18.672], [-2.259, -0.317, 18.667], [0.035, -0.588, 19.955], [0.845, -4.686, 19.948], [-2.706, -2.647, 19.954], [-1.899, -6.737, 19.943], [0.986, -7.819, 20.58], [0.193, -3.763, 20.563], [-3.354, -1.718, 20.57], [-2.549, -5.816, 20.569]]}, "structure_relaxed_in_r2scan": {"lattice_angstrom": [[-6.291, 0.0, 0.0], [1.573, -8.172, 0.0], [-1.726, 1.043, 37.439]], "species": ["Y", "Y", "Y", "Y", "C", "C", "C", "C", "C", "C", "C", "C", "Y", "Y", "Y", "Y", "N", "N", "N", "N", "N", "N", "Ga", "Ga", "Ga", "Ga", "Ga", "Ga", "N", "N", "N", "N", "N", "N", "Al", "Al", "Al", "Al", "Al", "Al", "N", "N", "N", "N", "N", "N", "Ga", "Ga", "Ga", "Ga", "Ga", "Ga", "N", "N", "N", "N", "N", "N", "Al", "Al", "Al", "Al", "Al", "Al", "N", "N", "N", "N", "N", "N", "Ga", "Ga", "Ga", "Ga", "Ga", "Ga", "N", "N", "N", "N", "N", "N", "Al", "Al", "Al", "Al", "Al", "Al", "N", "N", "N", "N", "N", "N", "Ga", "Ga", "Ga", "Ga", "Ga", "Ga", "Al", "Al", "N", "N", "N", "N", "N", "N", "Al", "Al", "Al", "Al", "Ga", "Ga", "N", "Ga", "Ga", "N", "N", "N", "N", "N", "Y", "Y", "Y", "Y", "C", "C", "C", "C", "C", "C", "C", "C", "Y", "Y", "Y", "Y", "C", "C", "C", "C", "C", "C", "C", "C", "Y", "Y", "Y", "Y", "C", "C", "C", "C", "C", "C", "C", "C"], "cartesian_positions_angstrom": [[-2.821, -0.97, -15.558], [-5.563, -3.047, -15.553], [-4.776, -7.154, -15.486], [-2.005, -5.139, -15.529], [-0.421, -1.316, -14.36], [-3.267, -3.43, -14.379], [0.318, -5.429, -14.328], [-2.453, -7.417, -14.263], [-3.854, -2.471, -13.711], [-0.344, -4.479, -13.712], [-1.104, -0.417, -13.672], [-3.105, -6.51, -13.571], [-1.55, -2.759, -12.708], [-5.042, -0.753, -12.522], [-0.684, -6.918, -12.506], [-4.381, -4.756, -12.44], [-1.622, -8.15, -10.633], [0.04, -5.503, -10.636], [-4.728, -2.712, -10.614], [-6.252, -0.045, -10.535], [-3.179, -5.395, -10.509], [-1.576, -2.729, -10.462], [-1.578, -0.887, -9.908], [0.016, -3.656, -9.904], [-4.702, -6.415, -9.851], [-1.626, -6.314, -9.847], [-3.165, -3.592, -9.824], [-4.7, -0.939, -9.758], [-1.58, -0.896, -7.912], [0.008, -3.644, -7.913], [-1.574, -6.353, -7.899], [-4.718, -6.365, -7.885], [-3.154, -3.624, -7.868], [-4.709, -0.915, -7.844], [-1.568, -2.718, -7.344], [0.004, -5.447, -7.325], [-3.152, -5.444, -7.32], [-0.012, -0.001, -7.314], [-1.559, -8.168, -7.306], [-4.725, -2.74, -7.296], [-3.145, -5.448, -5.426], [-4.722, -2.726, -5.411], [-0.002, -5.448, -5.429], [-1.57, -2.721, -5.438], [-1.571, -8.168, -5.418], [-0.002, -0.0, -5.422], [-4.719, -6.355, -4.762], [-0.005, -3.633, -4.759], [-1.573, -6.353, -4.758], [-3.141, -3.63, -4.764], [-4.719, -0.906, -4.759], [-1.572, -0.911, -4.76], [-4.718, -6.356, -2.798], [0.0, -3.632, -2.798], [-1.573, -6.356, -2.798], [-3.145, -3.632, -2.798], [-4.718, -0.908, -2.798], [-1.573, -0.908, -2.798], [-3.145, -5.448, -2.226], [-4.718, -2.724, -2.226], [0.0, -5.448, -2.226], [-1.573, -2.724, -2.226], [-1.573, -8.172, -2.226], [0.0, 0.0, -2.226], [-3.145, -5.448, -0.334], [-4.718, -2.724, -0.334], [0.0, -5.448, -0.334], [-1.573, -2.724, -0.334], [-1.573, -8.172, -0.334], [0.0, 0.0, -0.334], [-4.718, -6.356, 0.334], [0.0, -3.632, 0.334], [-1.573, -6.356, 0.334], [-3.145, -3.632, 0.334], [-4.718, -0.908, 0.334], [-1.573, -0.908, 0.334], [-4.718, -6.356, 2.3], [0.0, -3.632, 2.3], [-1.573, -6.356, 2.3], [-3.145, -3.632, 2.3], [-4.718, -0.908, 2.3], [-1.573, -0.908, 2.3], [-3.145, -5.448, 2.872], [-4.718, -2.724, 2.872], [0.0, -5.448, 2.872], [-1.573, -2.724, 2.872], [-1.573, -8.172, 2.872], [0.0, 0.0, 2.872], [-3.147, -5.436, 4.77], [-4.711, -2.718, 4.762], [0.003, -5.451, 4.762], [-1.583, -2.724, 4.776], [-1.574, -8.178, 4.764], [0.003, -0.006, 4.759], [-4.713, -6.367, 5.42], [0.008, -3.627, 5.407], [-1.575, -6.362, 5.415], [-3.158, -3.625, 5.452], [-4.72, -0.907, 5.445], [-1.568, -0.9, 5.439], [0.005, -5.444, 7.903], [-3.14, -5.49, 7.939], [0.015, -3.625, 7.344], [-4.723, -0.902, 7.399], [-1.556, -0.906, 7.403], [-3.17, -3.623, 7.469], [-4.706, -6.372, 7.371], [-1.576, -6.37, 7.361], [-1.525, -2.729, 7.926], [-6.273, 0.007, 8.021], [-3.148, -0.01, 7.988], [-4.794, -2.673, 8.05], [-4.777, -6.326, 10.537], [-1.463, -6.374, 10.534], [-1.508, -2.77, 9.813], [-3.164, -3.572, 10.0], [-1.547, -0.965, 10.4], [-4.688, -8.178, 9.924], [-1.538, -8.191, 9.857], [-4.762, -2.661, 9.991], [-3.12, -5.457, 9.868], [0.01, -5.436, 9.719], [-4.622, -0.699, 11.362], [0.026, -3.796, 11.187], [0.176, -7.116, 12.993], [-3.103, -5.255, 12.685], [-1.601, -1.361, 12.417], [-3.564, -7.49, 13.588], [-4.455, -3.332, 13.344], [-0.915, -5.309, 13.875], [-1.565, -1.436, 13.671], [-4.984, -2.447, 14.088], [-4.196, -6.584, 14.363], [-1.564, -4.359, 14.465], [-2.779, -2.629, 15.562], [0.153, -0.733, 15.508], [0.858, -4.754, 15.488], [-2.111, -6.611, 15.767], [0.36, -7.134, 16.706], [-0.391, -2.991, 16.779], [-3.967, -0.879, 16.777], [-3.219, -4.928, 16.897], [-0.221, -6.184, 17.386], [-1.044, -2.076, 17.413], [-4.601, 0.007, 17.512], [-3.865, -4.007, 17.529], [-5.035, -2.258, 18.708], [-4.254, -6.46, 18.686], [-1.452, -4.434, 18.698], [-2.26, -0.321, 18.658], [0.031, -0.581, 20.001], [0.86, -4.69, 19.999], [-2.681, -2.643, 19.974], [-1.874, -6.731, 19.957], [0.966, -7.812, 20.602], [0.2, -3.752, 20.568], [-3.339, -1.724, 20.589], [-2.548, -5.827, 20.574]]}}, {"contact_face": "(110)", "contact_strains_percent": [4.8, 1.7], "area_angstrom2": 34.3, "formula": "C19Al16Ga20N37Y12", "electron_barrier_eV": 1.37, "hole_barrier_eV": 2.81, "interface_energy_J_per_m2": 1.01, "rough_electron_barrier_at_the_opposite_face_eV": 1.93, "k_mesh": [6, 4, 1], "largest_force_eV_per_angstrom": 0.075, "relaxation_settled": true, "thickest_mixed_layer_angstrom": 1.0, "contact_atoms": 31, "contact_atoms_over_3.6_angstrom_from_the_semiconductors": 20, "structure_from_the_learned_potential": {"lattice_angstrom": [[0.0, 5.448, 0.0], [-6.291, 0.0, 0.0], [-2.26, 0.744, 38.343]], "species": ["C", "Y", "C", "C", "Y", "C", "N", "Y", "Y", "N", "N", "N", "N", "Ga", "Ga", "Ga", "Ga", "N", "N", "N", "N", "Al", "Al", "Al", "Al", "N", "N", "N", "N", "Ga", "Ga", "Ga", "Ga", "N", "N", "N", "N", "Al", "Al", "Al", "Al", "N", "N", "N", "N", "Ga", "Ga", "Ga", "Ga", "N", "N", "N", "N", "Al", "Al", "Al", "Al", "N", "N", "N", "N", "Ga", "Ga", "Ga", "Ga", "N", "N", "N", "N", "Al", "Al", "Al", "Al", "N", "Ga", "N", "N", "N", "Ga", "Ga", "Ga", "C", "C", "Y", "C", "Y", "Y", "Y", "C", "C", "C", "C", "C", "C", "Y", "Y", "C", "C", "C", "C", "Y", "Y", "C", "C"], "cartesian_positions_angstrom": [[-2.812, 1.371, -15.632], [-2.625, 4.088, -15.503], [-0.112, 4.164, -15.216], [-5.105, 4.124, -15.198], [-5.526, 1.35, -15.173], [-2.827, 1.229, -14.366], [-6.15, 1.745, -13.225], [-5.588, 3.618, -12.41], [-1.647, 1.054, -12.162], [-0.051, 5.385, -10.634], [-1.543, 2.683, -10.603], [-3.13, 0.029, -10.563], [-4.716, 2.789, -10.506], [-6.241, 1.78, -9.855], [-1.599, 4.484, -9.857], [-3.188, 1.846, -9.835], [-4.687, 4.614, -9.823], [-6.287, 1.803, -7.909], [-1.574, 4.526, -7.903], [-3.144, 1.824, -7.893], [-4.721, 4.556, -7.884], [-4.72, 2.729, -7.318], [-3.14, 0.003, -7.313], [-1.569, 2.719, -7.316], [-0.008, 5.442, -7.311], [-3.144, 5.449, -5.428], [-4.721, 2.725, -5.432], [-0.004, 0.0, -5.427], [-1.571, 2.723, -5.43], [-4.719, 4.542, -4.759], [-6.291, 1.816, -4.756], [-1.574, 4.539, -4.756], [-3.146, 1.818, -4.759], [-4.718, 4.54, -2.798], [-6.291, 1.816, -2.798], [-1.573, 4.54, -2.798], [-3.145, 1.816, -2.798], [-3.145, 5.448, -2.226], [-4.718, 2.724, -2.226], [0.0, 0.0, -2.226], [-1.573, 2.724, -2.226], [-3.145, 5.448, -0.334], [-4.718, 2.724, -0.334], [0.0, 0.0, -0.334], [-1.573, 2.724, -0.334], [-4.718, 4.54, 0.334], [-6.291, 1.816, 0.334], [-1.573, 4.54, 0.334], [-3.145, 1.816, 0.334], [-4.718, 4.54, 2.3], [-6.291, 1.816, 2.3], [-1.573, 4.54, 2.3], [-3.145, 1.816, 2.3], [-3.145, 5.448, 2.872], [-4.718, 2.724, 2.872], [0.0, 0.0, 2.872], [-1.573, 2.724, 2.872], [-3.144, 5.445, 4.791], [-4.724, 2.729, 4.806], [-0.002, -0.002, 4.789], [-1.574, 2.728, 4.759], [-4.719, 4.554, 5.413], [-6.316, 1.817, 5.406], [-1.57, 4.525, 5.416], [-3.128, 1.821, 5.398], [-3.112, 1.824, 7.374], [-0.049, 1.815, 7.387], [-1.565, 4.518, 7.403], [-4.713, 4.562, 7.501], [-4.726, 2.655, 7.823], [-3.071, 0.04, 7.92], [-0.06, 0.029, 7.947], [-1.584, 2.738, 8.041], [-4.738, 2.653, 9.688], [-4.68, 4.503, 9.824], [-3.079, 0.023, 9.854], [-0.017, 5.45, 9.902], [-1.609, 2.725, 10.017], [-6.238, 1.85, 10.554], [-3.274, 1.819, 10.577], [-1.602, 4.589, 10.807], [-4.113, 2.043, 12.549], [-5.495, 2.07, 12.545], [-5.414, 4.87, 12.797], [-1.447, 4.732, 12.81], [-1.646, 2.23, 12.956], [-4.809, 2.132, 15.057], [-1.759, 4.874, 15.169], [-4.248, 4.873, 15.208], [-5.543, 4.876, 15.241], [-2.331, 2.147, 15.371], [-1.036, 2.143, 15.375], [-5.56, 2.139, 17.786], [-2.424, 4.863, 17.856], [-1.769, 2.139, 17.876], [-4.925, 4.861, 17.818], [-4.271, 2.14, 17.771], [-1.137, 4.863, 17.856], [-5.564, 4.86, 20.383], [-2.432, 2.141, 20.505], [-1.766, 4.854, 20.497], [-4.936, 2.136, 20.32], [-4.257, 4.86, 20.395], [-1.142, 2.144, 20.462]]}, "structure_relaxed_in_r2scan": {"lattice_angstrom": [[0.0, 5.448, 0.0], [-6.291, 0.0, 0.0], [-2.271, 0.66, 38.329]], "species": ["C", "Y", "C", "C", "Y", "C", "N", "Y", "Y", "N", "N", "N", "N", "Ga", "Ga", "Ga", "Ga", "N", "N", "N", "N", "Al", "Al", "Al", "Al", "N", "N", "N", "N", "Ga", "Ga", "Ga", "Ga", "N", "N", "N", "N", "Al", "Al", "Al", "Al", "N", "N", "N", "N", "Ga", "Ga", "Ga", "Ga", "N", "N", "N", "N", "Al", "Al", "Al", "Al", "N", "N", "N", "N", "Ga", "Ga", "Ga", "Ga", "N", "N", "N", "N", "Al", "Al", "Al", "Al", "N", "Ga", "N", "N", "N", "Ga", "Ga", "Ga", "C", "C", "Y", "C", "Y", "Y", "Y", "C", "C", "C", "C", "C", "C", "Y", "Y", "C", "C", "C", "C", "Y", "Y", "C", "C"], "cartesian_positions_angstrom": [[-2.856, 1.402, -15.548], [-2.678, 4.129, -15.413], [-0.165, 4.206, -15.149], [-5.156, 4.14, -15.146], [-5.551, 1.383, -15.162], [-2.948, 1.291, -14.278], [-6.191, 1.759, -13.212], [-5.596, 3.619, -12.428], [-1.678, 1.062, -12.186], [-0.044, 5.386, -10.61], [-1.546, 2.687, -10.584], [-3.119, 0.031, -10.519], [-4.714, 2.79, -10.496], [-6.241, 1.778, -9.869], [-1.591, 4.486, -9.851], [-3.185, 1.852, -9.833], [-4.687, 4.614, -9.824], [-6.288, 1.804, -7.9], [-1.573, 4.526, -7.881], [-3.145, 1.825, -7.876], [-4.722, 4.556, -7.87], [-4.722, 2.731, -7.321], [-3.14, 0.003, -7.317], [-1.568, 2.719, -7.316], [-0.007, 5.444, -7.312], [-3.144, 5.45, -5.42], [-4.721, 2.726, -5.424], [-0.003, 0.002, -5.418], [-1.57, 2.722, -5.42], [-4.718, 4.542, -4.764], [-6.29, 1.816, -4.76], [-1.574, 4.539, -4.762], [-3.146, 1.818, -4.764], [-4.718, 4.54, -2.798], [-6.291, 1.816, -2.798], [-1.573, 4.54, -2.798], [-3.145, 1.816, -2.798], [-3.145, 5.448, -2.226], [-4.718, 2.724, -2.226], [0.0, 0.0, -2.226], [-1.573, 2.724, -2.226], [-3.145, 5.448, -0.334], [-4.718, 2.724, -0.334], [0.0, 0.0, -0.334], [-1.573, 2.724, -0.334], [-4.718, 4.54, 0.334], [-6.291, 1.816, 0.334], [-1.573, 4.54, 0.334], [-3.145, 1.816, 0.334], [-4.718, 4.54, 2.3], [-6.291, 1.816, 2.3], [-1.573, 4.54, 2.3], [-3.145, 1.816, 2.3], [-3.145, 5.448, 2.872], [-4.718, 2.724, 2.872], [0.0, 0.0, 2.872], [-1.573, 2.724, 2.872], [-3.138, 5.448, 4.768], [-4.721, 2.724, 4.778], [-0.005, 0.002, 4.766], [-1.572, 2.728, 4.758], [-4.718, 4.554, 5.419], [-6.306, 1.815, 5.429], [-1.568, 4.532, 5.435], [-3.133, 1.819, 5.42], [-3.126, 1.824, 7.381], [-0.029, 1.816, 7.396], [-1.563, 4.521, 7.402], [-4.715, 4.562, 7.379], [-4.723, 2.725, 7.871], [-3.12, 0.007, 7.944], [-0.01, 0.001, 7.981], [-1.581, 2.731, 8.037], [-4.736, 2.718, 9.717], [-4.651, 4.514, 10.399], [-3.083, 0.018, 9.824], [-0.014, 5.456, 9.882], [-1.604, 2.73, 10.023], [-6.226, 1.835, 10.507], [-3.275, 1.803, 10.501], [-1.588, 4.607, 10.78], [-4.155, 1.94, 12.626], [-5.495, 1.979, 12.635], [-5.484, 4.822, 13.027], [-1.541, 4.668, 12.825], [-1.711, 2.199, 12.929], [-4.815, 2.074, 15.185], [-1.823, 4.814, 15.236], [-4.287, 4.754, 15.338], [-5.587, 4.836, 15.398], [-2.339, 2.089, 15.394], [-1.048, 2.106, 15.383], [-5.571, 2.067, 17.844], [-2.439, 4.788, 17.944], [-1.782, 2.074, 17.976], [-4.941, 4.791, 17.909], [-4.284, 2.059, 17.831], [-1.155, 4.796, 17.941], [-5.593, 4.802, 20.455], [-2.452, 2.082, 20.55], [-1.796, 4.797, 20.604], [-4.962, 2.087, 20.42], [-4.297, 4.805, 20.465], [-1.158, 2.092, 20.484]]}}], "notes_on_the_results": {"notes": ["at electron barriers under 0.21 eV the Fermi level is inside r²SCAN's own conduction band, whose electrons may hold the barrier up", "the search could add or remove atoms at the chemical potentials given, as if from a reservoir, and the interface energy includes what that gained; had the two crystals been their only source, with pure elements left over or the alloy's proportions shifted, the same cells would give 1.32 J/m², or less if those elements reacted in turn"]}, "run_times": ["structure search with the learned potential PET-MAD, 8 runs (104 to 202 atoms): 601 to 1,015 s each on 16 vCPUs (AMD EPYC).", "r²SCAN relaxation in our DFT code, 4 runs (104 to 158 atoms): 143 to 424 s each on 16 vCPUs (AMD EPYC).", "r²SCAN single point in our DFT code (153 atoms): 242 s on 16 vCPUs (AMD EPYC).", "r²SCAN single point in our DFT code, 3 runs (104 to 158 atoms): 61 to 117 s each on 16 vCPUs (AMD EPYC)."]}